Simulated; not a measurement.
{"formula": "ScTi5Fe6", "space_group": "Immm", "property": "orbital make-up of the electronic states", "method": {"name": "r²SCAN, with Löwdin's projections of the states", "program": "our DFT code", "known_error": "In our tests on 61 crystals, our DFT code and VASP agreed within 0.05 eV on a centre and 1 point on a share nine times in ten, but another choice of orbitals often changes a share by 10 to 60% of itself, and typically moves a centre by 0.1 eV, or by 0.3 for an early metal's d and 0.7 for a metal's p."}, "notes": ["Our DFT code projects the states on free atoms' orbitals, made orthogonal by Löwdin's method, and our own script averages over energy, so counts and shares are approximate.", "A shell's centre is the mean energy of the middle 80% of its filled states, over all its element's atoms, and its marks are the means around their 10% and 90% points. Its count includes its share of the bonds, so a formally empty shell has one too.", "Energies are from the Fermi level, and states are counted down to −12 eV, or −17 for Sc 3d and Ti 3d. A shell may have gaps between its marks, so its centre is a mean and needn't be a level. Weight in a distant band can pull a mark far out, and the centre too.", "Densities of states are of both spins, and are converged to about 5%, except beside narrow peaks and in dips. Those at the Fermi level are averaged over about 0.1 eV, so beside a steep edge they take in its tail.", "The rest of the states lies in shells that aren't named, such as most elements' outer s, or in no orbital, as between the atoms. Most metals' empty p shells aren't projected on, so their neighbours' counts and shares take in part of that weight.", "The d shell of Sc is wide enough to take in part of the neighbours' states, so its weight in the filled states and at the Fermi level can be too high.", "The remaining notes are on the crystal's structure and ground state.", "r²SCAN puts the magnetic metals Cr, Fe and Co too low in energy beside many of their compounds, so one that has been made can seem unstable, most of all where that element is among its competing phases."], "values": {"filled_shells": {"Sc 3d": {"electrons_per_atom": 2.1, "centre_eV": -2.0, "lower_mark_eV": -3.6, "upper_mark_eV": -0.8}, "Ti 3d": {"electrons_per_atom": 2.9, "centre_eV": -2.08, "lower_mark_eV": -3.5, "upper_mark_eV": -0.9}, "Fe 3d": {"electrons_per_atom": 7.0, "centre_eV": -1.64, "lower_mark_eV": -2.9, "upper_mark_eV": -0.8}}, "states_at_the_fermi_level_per_eV_per_atom": 0.21, "mean_states_per_eV_per_atom_in_ranges_from_the_fermi_level": {"−1.5 to 0 eV": 1.51, "−0.3 to 0 eV": 0.24, "0 to 0.3 eV": 0.19, "0 to 1.5 eV": 0.87}, "shares_at_the_fermi_level_percent": {"Fe 3d": 35, "Ti 3d": 24, "Sc 3d": 3, "the rest": 37}, "states_at_the_fermi_level_per_eV_per_atom_of_its_element": {"Sc 3d": 0.082, "Ti 3d": 0.12, "Fe 3d": 0.14}}, "structure": {"cell": {"a": 4.188, "b": 5.929, "c": 12.562}, "sites": [["Sc", "2a", 0, 0, 0], ["Ti", "2d", 0.5, 0, 0.5], ["Ti", "4i", 0, 0, 0.3339], ["Ti", "4j", 0.5, 0, 0.1683], ["Fe", "4h", 0, 0.2405, 0.5], ["Fe", "8l", 0, 0.2546, 0.1702]], "relaxed_in": "r²SCAN", "starting_structure": "a calculated one from the Alexandria database"}, "ground_state": {"method": "r²SCAN", "program": "our DFT code", "energy_above_hull_meV_per_atom": 55, "magnetic_order": "none"}, "notes_on_the_results": {"notes": ["Within 1.5 eV of the Fermi level the density of states, per eV and atom and averaged over about 0.1 eV, is highest (2.90) at −1.05 eV. It stays above half of that from −2.08 to −0.73 eV, which reaches beyond those 1.5 eV. Within 1.5 eV of the Fermi level it is lowest (0.13) at +0.45 eV."]}, "run_times": {"this_property": ["Our DFT code, r²SCAN single point with density of states (12 atoms, 9×9×9 k-mesh, 17×17×17 k-mesh for the density of states): 62 s on 16 vCPUs (AMD EPYC)."]}}